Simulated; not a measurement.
{"subject": "A step of wet etching: the Si–N bond of SiF₃–NH₂, attacked in water by F⁻, with 3 further water molecules", "context": "The cluster is a free molecule that stands for one site of silicon nitride, with no lattice to hold it. The etchant is met in ammonium fluoride and buffered HF. Clusters and etchants are crossed systematically, so this needn't be a workable etch, and one step's rate isn't a film's etch rate.", "cluster_smiles": "F[Si:1](F)(F)[NH2:2]", "etchant_smiles": "[F-:3]", "numbered_atoms": "1 is the centre, 2 leaves it, and 3 or an atom like it attacks. Protons on N, O, S and halogens are free to move, so the names are of the starting forms.", "total_charge": -1, "method": {"search": "A learned potential (OrbMol-v2), with a correction for the solvent that we fitted to DFT, searched at random for the complexes, intermediates and saddles, with protons passing directly or by way of the other molecules. It kept only paths on which the named etchant breaks the named bond, though a water may bind the centre too, and which leave the cluster's other bonds whole. So an attack by another of the molecules, on another bond or on a capping group may be faster. Most of that search ran on a quicker network that we taught to copy the potential, which then refined the lowest. All structures are closed shells, so no path by way of radicals, or of the solid's own electrons and holes, was searched.", "structures_and_vibrations": "B3LYP-D4 in PySCF, in a C-PCM continuum of water with SMD's radii (but at least 2 Å for metals), then converged the lowest candidates, followed each saddle downhill to both its ends by relaxations in short steps, and gave the vibrations, by differences of its forces. Its basis is def2-SVP on H to F, and def2-TZVP on heavier atoms without the main groups' f functions, with diffuse functions on N, chalcogens and halogens. Every structure, vibration and energy here is from DFT or beyond. ", "energies": "Final energies are single points by PySCF, in the def2-TZVPD basis with density fitting, in SMD's continuum of water at 25 °C, with SMD18's radii for Br and I and at least 2 Å for each metal. Elements past Kr have def2's scalar-relativistic core potentials, and there is no other relativity, no spin–orbit coupling and no counterpoise correction. The second continuum is C-PCM, with 1.2 times the van der Waals radii (1.32 Å for H, and at least 2.4 Å for metals) and no surface tensions. The values in a vacuum are on the same structures. There most ions with two or more negative charges don't bind their last electrons, which only the basis holds in. CCSD(T) is a composite estimate of its basis limit in a vacuum, with ωB97M-V's solvation energy added: Hartree–Fock in quadruple zeta, MP2's correlation extrapolated from triple and quadruple zeta (both by PySCF), and Psi4's DLPNO-CCSD(T) less its local MP2 in triple zeta, with its normal cut-offs, but for a tight one on pairs and looser ones on triples. The bases are jun-cc-pV(n+d)Z for H, B to F and Al to Cl, cc-pwCVnZ for the d block, and aug-cc-pwCVnZ less its highest diffuse shell for the heavier p block, with core potentials from Cu on. The d block's outer cores and the heavier p block's d shells are correlated, and other cores are frozen. On 14 small reactions of ours, the local approximation was 0.014 eV (0.6% of their mean size) from canonical CCSD(T) on average, and at most 0.04 eV (3%), and bound every complex a little too weakly.", "charges_and_bond_orders": "Charges, Wiberg's bond orders (both in intrinsic atomic orbitals) and frontier levels are ωB97M-V's in SMD. Atoms are numbered by their lines in that point's own structure, and angles are in degrees.", "free_energies": "A free energy adds to each method's energy the zero-point and thermal terms of a rigid rotor and harmonic oscillator, with Grimme's free-rotor entropy for soft modes, at 1 mol/L. Each state is the lowest arrangement that was found for it, with no symmetry number or entropy of conformers, so values are for one bond. Changes of conformer and of hydrogen bonds, the moves of protons away from an intermediate's centre or within the reactants' and products' complexes, and a metal's uptake of water are all taken to be fast.", "barriers_and_rates": "The barrier is the largest rise in free energy along the path, from the separate reactants, their complex, or any intermediate that is reached before that rise's top. B3LYP-D4, with estimated thermal terms, judges which minima off the path are so reached. But where such a minimum seemed deep enough to raise the barrier, and its way in lay within about 30 kJ/mol of that top, ωB97M-V at 25 °C settles it for all methods. Every method's barrier is along the path that is lowest by ωB97M-V, which needn't be its own lowest. Rates are Eyring's, with no tunnelling or recrossing. The continuum is that of pure water at 25 °C at every temperature, which is a rough stand-in for a hot or concentrated bath, and its own entropy is counted in the energy. Bringing molecules together costs a gas's entropy here, so a barrier from the separate reactants probably grows too fast with temperature, by roughly 15 kJ/mol in 100 K, and these rates give no reliable activation energy."}, "known_errors": "These calculations missed their check against measurements, in every method. On 31 measured rates of molecules in water, ωB97M-V's barriers are 13 kJ/mol (17%) off on average, which is over a hundredfold in rate. It orders 49 of 53 clearly different pairs of molecules' rates rightly, but its differences are about as far off as the measured ones are large. Against 19 etch rates of Si, Ge and their compounds, each taken as one site's barrier, it's 27 kJ/mol (30%) off, and orders only 16 of 21 clear pairs rightly, so it doesn't predict selectivities. Its 22 activation energies are 30 kJ/mol (51%) too low on average. No molecule tested an oxidation, fluoride's attack on Si, or any bond of Si or Ge but Si–O, and nothing tested HfO₂, ZrO₂, a low-k film or any III–V compound but AlN. For Si–N bonds, ωB97M-V's barriers are 38 kJ/mol (40%) too low on average against six etch rates of silicon nitride, and they wrongly make it faster than silica in dilute HF. In our own tests, three new searches in place of the one, with an earlier and less thorough way of following them up, moved 102 barriers by 4 kJ/mol (6%) on average, 13 of them by over 10, and by at most 26. Converging and vibrating the structures again in a triple-zeta basis on every atom moved 21 smaller cases' barriers by 1.2 kJ/mol (1.4%) on average, and by at most 4. The forces leave out the grid's response. Adding it, on a finer grid, moved 34 structures' free energies by 0.3 kJ/mol on average (0.4% of a typical barrier), and by at most 3.", "separate_reactants": {"about": "The zero of every level is the cluster alone at 1 mol/L, and the etchant together with its waters at 1 mol/L, each in the continuum.", "cluster": {"centre": "Si2", "centre's_charge": 2.1, "centre's_neighbours": [{"atoms": "Si2–N1", "group": "NH₂, which leaves", "length_ang": 1.658, "bond_order": 0.9, "charge": -1.08, "hydrogen_bonds_accepted": 0}, {"atoms": "Si2–F3", "group": "F", "length_ang": 1.592, "bond_order": 0.65, "charge": -0.57, "hydrogen_bonds_accepted": 0, "angle_from_the_leaving_atom": 111}, {"atoms": "Si2–F4", "group": "F", "length_ang": 1.592, "bond_order": 0.65, "charge": -0.57, "hydrogen_bonds_accepted": 0, "angle_from_the_leaving_atom": 111}, {"atoms": "Si2–F5", "group": "F", "length_ang": 1.598, "bond_order": 0.64, "charge": -0.58, "hydrogen_bonds_accepted": 0, "angle_from_the_leaving_atom": 118}], "highest_filled_eV": -10.824, "lowest_empty_eV": 0.757}, "etchant_with_its_waters": {"molecules": "F⁻ + 3 H₂O", "highest_filled_eV": -11.043, "imaginary_modes_counted_as_real_per_cm": ["44i"]}}, "mechanism": "associative: the centre takes a new group, and the bond breaks afterwards", "lowest_path_found": [{"point": "held point 1", "what": "No lower saddle was found for this part, in which Si2–F6 forms. In its place this is the structure relaxed with Si2–F6 held apart, from which DFT falls to the bonded side when it's let go.", "force_left_on_that_bond_eV_per_ang": 0.05, "free_energy_at_25_C_kJ_per_mol": {"ωB97M-V": 27.6, "PBE0-D3(BJ)": 29.8, "r²SCAN-D4": 23.9, "LC-ωPBE-D3(BJ)": 30.9, "CCSD(T)": 29.5, "ωB97M-V in C-PCM": 32.7}, "energy_without_thermal_terms_by_ωB97M-V_kJ_per_mol": -27.7, "centre": "Si2", "centre's_charge": 2.07, "centre's_neighbours": [{"atoms": "Si2–N5", "group": "NH₂, which leaves", "length_ang": 1.656, "bond_order": 0.91, "charge": -1.07, "hydrogen_bonds_accepted": 0}, {"atoms": "Si2–F1", "group": "F", "length_ang": 1.599, "bond_order": 0.64, "charge": -0.57, "hydrogen_bonds_accepted": 0, "angle_from_the_leaving_atom": 118}, {"atoms": "Si2–F3", "group": "F", "length_ang": 1.594, "bond_order": 0.65, "charge": -0.57, "hydrogen_bonds_accepted": 0, "angle_from_the_leaving_atom": 110}, {"atoms": "Si2–F4", "group": "F", "length_ang": 1.595, "bond_order": 0.64, "charge": -0.57, "hydrogen_bonds_accepted": 0, "angle_from_the_leaving_atom": 113}, {"atoms": "Si2–F6", "group": "F", "length_ang": 3.278, "bond_order": 0, "charge": -0.69, "hydrogen_bonds_accepted": 4, "angle_from_the_leaving_atom": 61}]}, {"point": "intermediate 1", "what": "an adduct", "molecules": "SiH₂NF₄⁻ + 3 H₂O", "free_energy_at_25_C_kJ_per_mol": {"ωB97M-V": -27.1, "PBE0-D3(BJ)": -24.4, "r²SCAN-D4": -29.2, "LC-ωPBE-D3(BJ)": -21.6, "CCSD(T)": -25.9, "ωB97M-V in C-PCM": -31.9}, "energy_without_thermal_terms_by_ωB97M-V_kJ_per_mol": -99.6, "centre": "Si2", "centre's_charge": 2.0, "centre's_neighbours": [{"atoms": "Si2–N5", "group": "NH₂, which leaves", "length_ang": 1.723, "bond_order": 0.77, "charge": -1.03, "hydrogen_bonds_accepted": 1}, {"atoms": "Si2–F1", "group": "F", "length_ang": 1.721, "bond_order": 0.48, "charge": -0.63, "hydrogen_bonds_accepted": 1, "angle_from_the_leaving_atom": 91}, {"atoms": "Si2–F3", "group": "F", "length_ang": 1.642, "bond_order": 0.59, "charge": -0.61, "hydrogen_bonds_accepted": 0, "angle_from_the_leaving_atom": 121}, {"atoms": "Si2–F4", "group": "F", "length_ang": 1.642, "bond_order": 0.59, "charge": -0.61, "hydrogen_bonds_accepted": 0, "angle_from_the_leaving_atom": 126}, {"atoms": "Si2–F6", "group": "F", "length_ang": 1.697, "bond_order": 0.51, "charge": -0.66, "hydrogen_bonds_accepted": 0, "angle_from_the_leaving_atom": 91}]}, {"point": "saddle 1", "what": "Between the two ends of its descents, Si2–O9 forms.", "unstable_mode_per_cm": "81i", "that_mode_mostly_changes": ["Si2–O9"], "free_energy_at_25_C_kJ_per_mol": {"ωB97M-V": 10.9, "PBE0-D3(BJ)": 19.3, "r²SCAN-D4": 8.4, "LC-ωPBE-D3(BJ)": 20.8, "CCSD(T)": 16.0, "ωB97M-V in C-PCM": 6.3}, "energy_without_thermal_terms_by_ωB97M-V_kJ_per_mol": -68.0, "centre": "Si2", "centre's_charge": 1.99, "centre's_neighbours": [{"atoms": "Si2–N5", "group": "NH₂, which leaves", "length_ang": 1.77, "bond_order": 0.7, "charge": -1.01, "hydrogen_bonds_accepted": 1}, {"atoms": "Si2–F1", "group": "F", "length_ang": 1.65, "bond_order": 0.56, "charge": -0.62, "hydrogen_bonds_accepted": 0, "angle_from_the_leaving_atom": 105}, {"atoms": "Si2–F3", "group": "F", "length_ang": 1.706, "bond_order": 0.5, "charge": -0.62, "hydrogen_bonds_accepted": 1, "angle_from_the_leaving_atom": 89}, {"atoms": "Si2–F4", "group": "F", "length_ang": 1.669, "bond_order": 0.56, "charge": -0.62, "hydrogen_bonds_accepted": 0, "angle_from_the_leaving_atom": 157}, {"atoms": "Si2–F6", "group": "F", "length_ang": 1.684, "bond_order": 0.53, "charge": -0.64, "hydrogen_bonds_accepted": 0, "angle_from_the_leaving_atom": 90}, {"atoms": "Si2–O9", "group": "OH₂", "length_ang": 2.678, "bond_order": 0.1, "charge": -0.78, "hydrogen_bonds_accepted": 0, "angle_from_the_leaving_atom": 84}]}, {"point": "intermediate 2", "what": "an adduct", "molecules": "SiH₄NOF₄⁻ + 2 H₂O", "free_energy_at_25_C_kJ_per_mol": {"ωB97M-V": 9.8, "PBE0-D3(BJ)": 15.8, "r²SCAN-D4": 4.0, "LC-ωPBE-D3(BJ)": 16.1, "CCSD(T)": 18.8, "ωB97M-V in C-PCM": 3.7}, "energy_without_thermal_terms_by_ωB97M-V_kJ_per_mol": -75.0, "centre": "Si2", "centre's_charge": 1.95, "centre's_neighbours": [{"atoms": "Si2–N5", "group": "NH₂, which leaves", "length_ang": 1.81, "bond_order": 0.63, "charge": -1.0, "hydrogen_bonds_accepted": 1}, {"atoms": "Si2–F1", "group": "F", "length_ang": 1.702, "bond_order": 0.5, "charge": -0.66, "hydrogen_bonds_accepted": 0, "angle_from_the_leaving_atom": 91}, {"atoms": "Si2–F3", "group": "F", "length_ang": 1.704, "bond_order": 0.5, "charge": -0.66, "hydrogen_bonds_accepted": 0, "angle_from_the_leaving_atom": 90}, {"atoms": "Si2–F4", "group": "F", "length_ang": 1.696, "bond_order": 0.52, "charge": -0.65, "hydrogen_bonds_accepted": 0, "angle_from_the_leaving_atom": 97}, {"atoms": "Si2–F6", "group": "F", "length_ang": 1.712, "bond_order": 0.51, "charge": -0.65, "hydrogen_bonds_accepted": 0, "angle_from_the_leaving_atom": 172}, {"atoms": "Si2–O7", "group": "OH₂", "length_ang": 1.988, "bond_order": 0.34, "charge": -0.7, "hydrogen_bonds_accepted": 0, "angle_from_the_leaving_atom": 89}]}, {"point": "saddle 2", "what": "Between the two ends of its descents, H14 moves from O8 to N5 and H15 moves from O7 to O8.", "unstable_mode_per_cm": "828i", "that_mode_mostly_changes": ["N5–H14", "O8–H14"], "free_energy_at_25_C_kJ_per_mol": {"ωB97M-V": 7.9, "PBE0-D3(BJ)": 10.0, "r²SCAN-D4": -5.1, "LC-ωPBE-D3(BJ)": 11.0, "CCSD(T)": 16.8, "ωB97M-V in C-PCM": 3.3}, "energy_without_thermal_terms_by_ωB97M-V_kJ_per_mol": -71.0, "note": "By ωB97M-V, with the thermal terms, it lies under a neighbouring minimum, and so is no barrier from that side.", "centre": "Si2", "centre's_charge": 1.96, "centre's_neighbours": [{"atoms": "Si2–N5", "group": "NH₂, which leaves", "length_ang": 1.841, "bond_order": 0.58, "charge": -0.93, "hydrogen_bonds_accepted": 1}, {"atoms": "Si2–F1", "group": "F", "length_ang": 1.691, "bond_order": 0.53, "charge": -0.64, "hydrogen_bonds_accepted": 0, "angle_from_the_leaving_atom": 172}, {"atoms": "Si2–F3", "group": "F", "length_ang": 1.717, "bond_order": 0.48, "charge": -0.63, "hydrogen_bonds_accepted": 1, "angle_from_the_leaving_atom": 89}, {"atoms": "Si2–F4", "group": "F", "length_ang": 1.692, "bond_order": 0.51, "charge": -0.65, "hydrogen_bonds_accepted": 0, "angle_from_the_leaving_atom": 90}, {"atoms": "Si2–F6", "group": "F", "length_ang": 1.684, "bond_order": 0.53, "charge": -0.64, "hydrogen_bonds_accepted": 0, "angle_from_the_leaving_atom": 95}, {"atoms": "Si2–O7", "group": "OH₂", "length_ang": 1.973, "bond_order": 0.35, "charge": -0.71, "hydrogen_bonds_accepted": 0, "angle_from_the_leaving_atom": 88}], "other_changing_bonds": [{"atoms": "N5–H14", "length_ang": 1.366, "bond_order": 0.38}, {"atoms": "O8–H14", "length_ang": 1.16, "bond_order": 0.49}]}, {"point": "intermediate 3", "what": "an adduct", "molecules": "SiH₄NOF₄⁻ + 2 H₂O", "free_energy_at_25_C_kJ_per_mol": {"ωB97M-V": -74.1, "PBE0-D3(BJ)": -64.7, "r²SCAN-D4": -76.5, "LC-ωPBE-D3(BJ)": -69.3, "CCSD(T)": -68.9, "ωB97M-V in C-PCM": -75.6}, "energy_without_thermal_terms_by_ωB97M-V_kJ_per_mol": -161.4, "centre": "Si2", "centre's_charge": 1.97, "centre's_neighbours": [{"atoms": "Si2–N5", "group": "NH₃, which leaves", "length_ang": 1.973, "bond_order": 0.41, "charge": -0.77, "hydrogen_bonds_accepted": 0}, {"atoms": "Si2–F1", "group": "F", "length_ang": 1.693, "bond_order": 0.53, "charge": -0.65, "hydrogen_bonds_accepted": 0, "angle_from_the_leaving_atom": 177}, {"atoms": "Si2–F3", "group": "F", "length_ang": 1.707, "bond_order": 0.5, "charge": -0.66, "hydrogen_bonds_accepted": 0, "angle_from_the_leaving_atom": 87}, {"atoms": "Si2–F4", "group": "F", "length_ang": 1.715, "bond_order": 0.48, "charge": -0.63, "hydrogen_bonds_accepted": 1, "angle_from_the_leaving_atom": 89}, {"atoms": "Si2–F6", "group": "F", "length_ang": 1.708, "bond_order": 0.51, "charge": -0.66, "hydrogen_bonds_accepted": 0, "angle_from_the_leaving_atom": 86}, {"atoms": "Si2–O7", "group": "OH", "length_ang": 1.75, "bond_order": 0.57, "charge": -0.91, "hydrogen_bonds_accepted": 1, "angle_from_the_leaving_atom": 89}]}, {"point": "saddle 3", "what": "Between the two ends of its descents, Si2–N5 breaks.", "unstable_mode_per_cm": "114i", "that_mode_mostly_changes": ["Si2–N5"], "free_energy_at_25_C_kJ_per_mol": {"ωB97M-V": -37.1, "PBE0-D3(BJ)": -25.8, "r²SCAN-D4": -38.4, "LC-ωPBE-D3(BJ)": -25.1, "CCSD(T)": -35.1, "ωB97M-V in C-PCM": -44.3}, "energy_without_thermal_terms_by_ωB97M-V_kJ_per_mol": -107.8, "centre": "Si2", "centre's_charge": 2.03, "centre's_neighbours": [{"atoms": "Si2–N5", "group": "NH₃, which leaves", "length_ang": 3.137, "bond_order": 0.06, "charge": -0.87, "hydrogen_bonds_accepted": 0}, {"atoms": "Si2–F1", "group": "F", "length_ang": 1.691, "bond_order": 0.53, "charge": -0.64, "hydrogen_bonds_accepted": 0, "angle_from_the_leaving_atom": 87}, {"atoms": "Si2–F3", "group": "F", "length_ang": 1.695, "bond_order": 0.51, "charge": -0.62, "hydrogen_bonds_accepted": 1, "angle_from_the_leaving_atom": 86}, {"atoms": "Si2–F4", "group": "F", "length_ang": 1.638, "bond_order": 0.58, "charge": -0.61, "hydrogen_bonds_accepted": 0, "angle_from_the_leaving_atom": 175}, {"atoms": "Si2–F6", "group": "F", "length_ang": 1.647, "bond_order": 0.58, "charge": -0.61, "hydrogen_bonds_accepted": 0, "angle_from_the_leaving_atom": 69}, {"atoms": "Si2–O7", "group": "OH", "length_ang": 1.682, "bond_order": 0.68, "charge": -0.89, "hydrogen_bonds_accepted": 1, "angle_from_the_leaving_atom": 75}]}, {"point": "the products' complex", "molecules": "SiH₂O₂F₄²⁻ + NH₄⁺ + H₂O", "free_energy_at_25_C_kJ_per_mol": {"ωB97M-V": -57.6, "PBE0-D3(BJ)": -48.4, "r²SCAN-D4": -64.5, "LC-ωPBE-D3(BJ)": -53.3, "CCSD(T)": -46.0, "ωB97M-V in C-PCM": -62.6}, "energy_without_thermal_terms_by_ωB97M-V_kJ_per_mol": -145.5, "centre": "Si2", "centre's_charge": 1.95, "centre's_neighbours": [{"atoms": "Si2–N5", "group": "NH₄, which leaves", "length_ang": 3.699, "bond_order": 0, "charge": -0.63, "hydrogen_bonds_accepted": 0}, {"atoms": "Si2–F1", "group": "F", "length_ang": 1.727, "bond_order": 0.49, "charge": -0.67, "hydrogen_bonds_accepted": 0}, {"atoms": "Si2–F3", "group": "F", "length_ang": 1.719, "bond_order": 0.48, "charge": -0.67, "hydrogen_bonds_accepted": 0}, {"atoms": "Si2–F4", "group": "F", "length_ang": 1.73, "bond_order": 0.49, "charge": -0.67, "hydrogen_bonds_accepted": 0}, {"atoms": "Si2–F6", "group": "F", "length_ang": 1.728, "bond_order": 0.48, "charge": -0.67, "hydrogen_bonds_accepted": 0}, {"atoms": "Si2–O7", "group": "OH", "length_ang": 1.763, "bond_order": 0.54, "charge": -0.91, "hydrogen_bonds_accepted": 1}, {"atoms": "Si2–O8", "group": "OH", "length_ang": 1.788, "bond_order": 0.53, "charge": -0.91, "hydrogen_bonds_accepted": 1}]}], "barrier": {"at_25_C_kJ_per_mol": {"ωB97M-V": 38.0, "PBE0-D3(BJ)": 43.7, "r²SCAN-D4": 38.2, "LC-ωPBE-D3(BJ)": 44.2, "CCSD(T)": 44.7, "ωB97M-V in C-PCM": 38.3}, "range_over_the_methods_kJ_per_mol": 6.7, "that_range_as_percent_of_ωB97M-V's_barrier": 18, "by_ωB97M-V_it_runs": "from intermediate 1 to saddle 1", "its_parts_by_ωB97M-V_kJ_per_mol": {"energy_in_a_vacuum": 34.1, "the_continuum": -2.4, "zero_point_energy": 0.4, "thermal_enthalpy": -3.0, "minus_T_times_entropy": 9.0}, "the_same_rise_by_the_structures'_B3LYP-D4_kJ_per_mol": 42.5}, "rates": [{"celsius": 25, "barrier_by_ωB97M-V_kJ_per_mol": 38.0, "log10_of_the_rate_per_second_with_1_mol_per_L_of_etchant": {"ωB97M-V": 6.1, "PBE0-D3(BJ)": 5.1, "r²SCAN-D4": 6.1, "LC-ωPBE-D3(BJ)": 5.1, "CCSD(T)": 5.0, "ωB97M-V in C-PCM": 6.1}}, {"celsius": 80, "barrier_by_ωB97M-V_kJ_per_mol": 39.2, "log10_of_the_rate_per_second_with_1_mol_per_L_of_etchant": {"ωB97M-V": 7.1, "PBE0-D3(BJ)": 6.2, "r²SCAN-D4": 7.1, "LC-ωPBE-D3(BJ)": 6.4, "CCSD(T)": 6.0, "ωB97M-V in C-PCM": 6.6}}], "no_reactants'_complex": "By ωB97M-V at 25 °C, the lowest that was found lies above both the separate reactants and a saddle or held point that leads on from it, so it's left out, and the path starts from the separate reactants.", "net_reaction": {"about": "That bond's reaction with the neutral reagent, between separate molecules in the continuum with no explicit water, each at 1 mol/L but for water, which is pure. Against eight measured equilibria, ωB97M-V's net reactions are 28 kJ/mol (109%) too favourable for the four in which HF replaces a borate's OH, and 6 (47%) off on average for the rest. Against the NBS tables (Wagman et al., J. Phys. Chem. Ref. Data 11, Suppl. 2, 1982), ωB97M-V in SMD hydrates a lone HF 14 kJ/mol (43%) too weakly, and a water 4 kJ/mol (16%) too strongly, which by itself makes the side with HF too high.", "smiles": "F + N[Si](F)(F)F >> F[Si](F)(F)F + N", "free_energy_at_25_C_kJ_per_mol": {"ωB97M-V": -42.9, "PBE0-D3(BJ)": -40.0, "r²SCAN-D4": -49.4, "LC-ωPBE-D3(BJ)": -36.7, "CCSD(T)": -47.5, "ωB97M-V in C-PCM": -46.8}, "energy_without_thermal_terms_by_ωB97M-V_kJ_per_mol": -44.8}, "other_saddles_or_held_points": {"about": "These are the structures' own B3LYP-D4 energies, with no thermal terms, above the separate reactants. None is on the paths above.", "list": [{"between": ["an adduct", "an adduct"], "is_a_saddle": true, "energy_kJ_per_mol": -92.4, "changing_bonds_ang": ["Si–O 2.80"]}, {"between": ["intermediate 3", "an adduct"], "is_a_saddle": true, "energy_kJ_per_mol": -80.8, "changing_bonds_ang": ["Si–F 2.70"]}, {"between": ["an adduct", "an adduct"], "is_a_saddle": true, "energy_kJ_per_mol": -77.5, "changing_bonds_ang": ["Si–O 2.58"]}, {"between": ["an adduct", "an adduct"], "is_a_saddle": true, "energy_kJ_per_mol": -67.9, "changing_bonds_ang": ["N–H 1.35", "F–H 1.24", "O–H 1.17", "O–H 1.12"]}, {"between": ["intermediate 3", "an adduct"], "is_a_saddle": true, "energy_kJ_per_mol": -53.5, "changing_bonds_ang": ["Si–F 2.70", "F–H 1.56"]}, {"between": ["intermediate 2", "an adduct"], "is_a_saddle": true, "energy_kJ_per_mol": -41.0, "changing_bonds_ang": ["N–H 1.22", "O–H 1.30"]}, {"between": ["intermediate 1", "an adduct"], "is_a_saddle": true, "energy_kJ_per_mol": -39.3, "changing_bonds_ang": ["Si–O 2.04", "N–H 1.24", "O–H 1.28"]}, {"between": ["intermediate 1", "an adduct"], "is_a_saddle": true, "energy_kJ_per_mol": -38.9, "changing_bonds_ang": ["N–H 1.25", "O–H 1.27"]}, {"between": ["intermediate 3", "an adduct"], "is_a_saddle": true, "energy_kJ_per_mol": -38.0, "changing_bonds_ang": ["Si–O 3.19"]}, {"between": ["the reactants' complex", "an adduct"], "is_a_saddle": true, "energy_kJ_per_mol": -27.1, "changing_bonds_ang": ["Si–O 3.18"]}, {"between": ["the reactants' complex", "an adduct"], "is_a_saddle": true, "energy_kJ_per_mol": -27.0, "changing_bonds_ang": ["Si–O 3.37"]}, {"between": ["an adduct", "an adduct"], "is_a_saddle": true, "energy_kJ_per_mol": -26.7, "changing_bonds_ang": ["F–H 1.35", "O–H 1.26", "O–H 1.07", "O–H 1.17", "O–H 1.07", "O–H 1.42"]}]}, "starts_in_the_search": 8429, "series": ["Si–NH₂, with NH₂ or F on the centre, in which what changes is the number of F groups on the centre", "SiF₃ bound to N, in which what changes is the group that leaves", "MF₃–NH₂, in which what changes is the element M", "SiF₃–NH₂ with each etchant"], "structures_ang": {"the separate cluster": ["N 0.989 -0.352 -0.155", "Si -0.538 0.251 0.074", "F -1.089 0.936 -1.254", "F -0.552 1.334 1.240", "F -1.686 -0.782 0.483", "H 1.263 -0.832 -1.011", "H 1.614 -0.554 0.624"], "held point 1": ["F 0.597 2.007 0.480", "Si 0.440 1.464 -1.016", "F 0.646 2.744 -1.944", "F 1.729 0.544 -1.209", "N -0.975 0.697 -1.407", "F -0.423 -1.240 0.626", "O 1.695 -0.759 2.082", "O -2.133 0.190 1.994", "O 0.696 -2.609 -1.296", "H -1.756 1.178 -1.845", "H -1.231 -0.130 -0.862", "H 0.886 -0.931 1.528", "H 1.805 0.203 2.058", "H -1.485 -0.351 1.469", "H -2.087 1.073 1.599", "H 1.327 -1.993 -1.694", "H 0.269 -2.087 -0.564"], "intermediate 1": ["F -0.704 -1.812 -0.764", "Si 0.774 -1.762 0.116", "F -0.072 -1.298 1.445", "F 0.891 -3.391 -0.054", "N 1.412 -0.591 -0.976", "F 2.206 -1.757 1.027", "O -2.712 0.108 -0.677", "O -1.650 1.996 1.085", "O 0.959 1.935 0.266", "H 2.423 -0.492 -1.042", "H 1.108 1.068 -0.197", "H 0.972 -0.478 -1.887", "H -2.013 -0.572 -0.716", "H -1.660 1.672 1.998", "H -2.366 0.773 -0.038", "H -0.695 1.990 0.821", "H 1.128 2.612 -0.407"], "saddle 1": ["F 1.348 1.227 2.619", "Si 1.041 0.213 1.353", "F -0.605 -0.050 1.715", "F 1.357 -1.228 2.133", "N 0.545 1.267 0.020", "F 2.604 0.155 0.730", "O -2.708 -0.352 -0.121", "O -0.676 0.024 -2.069", "O 0.664 -1.742 -0.437", "H 1.298 1.854 -0.338", "H -0.245 1.869 0.253", "H -2.190 -0.222 -0.941", "H -2.032 -0.263 0.578", "H -0.173 0.560 -1.372", "H -0.431 0.388 -2.932", "H 0.051 -2.367 -0.024", "H 0.153 -1.333 -1.168"], "intermediate 2": ["F -2.616 -0.272 0.473", "Si -1.274 -0.988 -0.292", "F 0.090 -1.522 -1.162", "F -1.762 -2.564 0.103", "N -0.245 -0.719 1.173", "F -2.180 -1.039 -1.743", "O -0.837 0.851 -0.908", "O 1.535 1.269 1.460", "O 1.713 1.483 -1.188", "H 0.134 1.045 -1.087", "H 0.393 -1.506 1.306", "H 2.255 0.877 1.976", "H -0.816 -0.677 2.019", "H 0.835 0.520 1.357", "H -1.311 1.054 -1.731", "H 1.836 1.425 -0.200", "H 2.248 0.763 -1.557"], "saddle 2": ["F -0.477 -2.776 0.601", "Si -0.325 -1.428 -0.409", "F 1.285 -1.219 0.151", "F -1.965 -1.527 -0.811", "N -0.195 0.174 -1.306", "F 0.168 -2.375 -1.712", "O -0.901 -0.427 1.190", "O -0.399 1.966 0.439", "O 2.233 1.272 1.060", "H -0.439 -0.698 2.000", "H 0.718 0.275 -1.754", "H -1.116 2.598 0.285", "H -0.890 0.243 -2.051", "H -0.330 1.243 -0.466", "H -0.778 0.580 1.093", "H 2.028 0.362 0.772", "H 1.381 1.736 0.918"], "intermediate 3": ["F -0.327 -0.629 -2.898", "Si 0.116 -0.857 -1.280", "F 1.706 -1.305 -1.711", "F -1.451 -0.436 -0.727", "N 0.624 -1.239 0.588", "F -0.374 -2.491 -1.356", "O 0.599 0.810 -1.051", "O 0.285 2.133 1.264", "O -2.080 0.711 1.723", "H -0.127 -1.030 1.252", "H 1.434 -0.687 0.880", "H 0.416 1.678 0.386", "H 0.139 3.065 1.046", "H 1.491 0.973 -1.386", "H -1.282 1.286 1.686", "H -2.035 0.244 0.867", "H 0.869 -2.224 0.716"], "saddle 3": ["F 1.059 1.680 -2.203", "Si 1.384 0.344 -1.219", "F 1.497 -1.029 -0.231", "F 3.001 0.410 -1.473", "N -1.722 0.020 -0.925", "F 0.787 -0.629 -2.407", "O 0.974 1.229 0.151", "O -0.454 -2.204 1.411", "O -0.606 0.462 2.266", "H -1.566 -0.828 -0.377", "H -2.234 -0.261 -1.763", "H -0.608 -1.332 1.837", "H 0.721 2.141 -0.054", "H -0.012 0.746 1.528", "H 0.239 -1.990 0.761", "H -0.101 0.637 3.075", "H -2.358 0.604 -0.377"], "the products' complex": ["F -2.911 0.022 -0.982", "Si -1.608 0.511 0.040", "F -0.609 0.661 -1.352", "F -2.134 2.148 -0.147", "N 2.091 0.442 0.034", "F -2.654 0.335 1.404", "O -1.050 -1.152 0.222", "O -0.282 1.093 1.089", "O 1.205 -2.154 -0.689", "H 2.849 0.459 0.722", "H 1.944 -0.532 -0.312", "H 1.098 -2.324 -1.636", "H -1.394 -1.557 1.028", "H 2.339 1.050 -0.752", "H -0.361 2.045 1.236", "H 0.310 -1.817 -0.376", "H 1.167 0.769 0.473"]}, "run_times": ["search by a learned potential (OrbMol-v2) plus a model of solvation, 2 runs (10 to 17 atoms): 170 to 2,129 s each on 16 vCPUs (AMD EPYC, Intel Xeon).", "convergence of saddles, with the descents to their ends, by B3LYP-D4 in C-PCM water, in PySCF, 16 runs (17 atoms): 184 to 422 s each on 8 vCPUs (AMD EPYC, Intel Xeon).", "relaxation of the lowest candidates by B3LYP-D4 in C-PCM water, in PySCF, 9 runs (17 atoms): 97 to 238 s each on 8 vCPUs (AMD EPYC, Intel Xeon).", "vibrations by B3LYP-D4 in C-PCM water, in PySCF, 10 runs (17 atoms): 146 to 257 s each on 16 vCPUs (AMD EPYC, Intel Xeon).", "def2-TZVPD single points in PySCF, in four functionals in SMD water, and in ωB97M-V also in C-PCM and a vacuum, 20 runs (2 to 17 atoms): 11 to 413 s each on 4 vCPUs (AMD EPYC, Intel Xeon).", "search by a learned potential (OrbMol-v2) plus a model of solvation, 4 runs (2 to 7 atoms): 11 to 131 s each on 4 vCPUs (AMD EPYC, Intel Xeon).", "relaxation of the lowest candidates by B3LYP-D4 in C-PCM water, in PySCF, 5 runs (2 to 10 atoms): 12 to 149 s each on 4 vCPUs (AMD EPYC, Intel Xeon).", "vibrations by B3LYP-D4 in C-PCM water, in PySCF, 5 runs (2 to 10 atoms): 7 to 75 s each on 4 vCPUs (AMD EPYC, Intel Xeon)."]}